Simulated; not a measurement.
{"formula": "Pd3Au4Bi", "space_group": "I4/mmm", "property": "Mössbauer parameters", "of": {"nucleus": "197Au"}, "method": {"name": "r²SCAN", "program": "dft", "known_error": "Those of linear gold(I) were 11 to 38% too small, and those of square-planar gold(III) up to 1.9 mm/s off, most of all where the measured one is near zero."}, "notes": ["Spin–orbit coupling is left out, which can move the gradients at and beside Au and Bi. In our tests it moved some heavy elements' by next to nothing, and Bi's in Bi₂Se₃ by over half."], "values": {"sites": {"Au": {"isomer_shift_mm_per_s": null, "quadrupole_splitting_mm_per_s": -0.58, "Vzz_1e21_V_per_m2": -5.11, "asymmetry": 0.67, "Vzz_axis": "at right angles to c"}}}, "structure": {"cell": {"a": 4.108, "c": 16.802}, "sites": [["Pd", "2a", 0, 0, 0], ["Pd", "4e", 0, 0, 0.2497], ["Au", "8g", 0, 0.5, 0.1353], ["Bi", "2b", 0, 0, 0.5]], "relaxed_in": "r²SCAN", "starting_structure": "a calculated one from the Alexandria database"}, "ground_state": {"method": "r²SCAN", "program": "dft", "energy_above_hull_meV_per_atom": 77, "magnetic_order": "none"}, "notes_on_the_results": {"notes": ["The parameters are for atoms at rest. Velocities are for the γ ray of 77.3 keV. The splitting has the sign of eQVzz, for the ground level's tabulated quadrupole moment Q of +547 mb (Stone, IAEA, INDC(NDS)-0833, 2021).", "At Au the isomer shift comes out as +0.47 mm/s.", "By Löwdin's projections in the DFT code, Au's d orbitals hold 9.74 electrons, and dxy + dx²−y² − (dxz + dyz)/2 − dz² is −0.02, with z along the axis of Vzz. These counts move charge from anions to cations, so they compare only between sites with like neighbours, and to about 0.03 electron. A positive imbalance makes Vzz more positive, but uneven p orbitals, which aren't counted, often outweigh it.", "The isomer shift is against a source in Pt, from the density at the nucleus by a straight line that is fitted to the measured shifts of 12 sites. It misses those by nearly a fifth of their range, so the shift isn't given as a value."]}, "run_times": {"this_property": ["r²SCAN single point with electric field gradients (8 atoms, 3,087 k-points): 53 s on 4 vCPUs (Intel Xeon).", "r²SCAN single point with electric field gradients on a coarser k-mesh as a check (8 atoms, 1,600 k-points): 2.2 min on 4 vCPUs (Intel Xeon).", "r²SCAN single point (8 atoms, 576 k-points): 20 s on 4 vCPUs (AMD EPYC).", "Together these used 14 vCPU-minutes."]}}